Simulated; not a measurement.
{"material": "amorphous SiO₂/largely crystalline HfO₂ with an oxide layer of 50% Ba and 50% Bi", "family": "dipole layers between amorphous silica and largely crystalline hafnia", "design": {"dopant": "Ba", "codopant": "Bi", "share": 50}, "added_cations_1e14_per_cm2": {"Ba": 3.63, "Bi": 3.63}, "method": "Learned potentials made this structure. NEP89 quenched the two films, and PET-MAD relaxed them, and then, with every mass set to 25 u, melted the middle of the stack at 5000 K, held it at 3200 K for 4.5 ps, cooled it to 1400 K in 9 ps and then to 100 K, and relaxed it. r²SCAN at 500 eV (PAW, Γ point, dipole correction) then relaxed it for up to 12 steps, towards 0.12 eV/Å. Atoms tagged 0 stayed where the potentials put them, and those tagged 2 moved as one body. The undoped stacks' and crystalline oxides' values were calculated beforehand in the DFT code, with the same PAW files. A threshold shift is the vacuum step of a blank, which is the same stack with a layer of HfO₂, less this stack's.", "check_against_measurements": "This method missed its check: for six elements, differences between mean shifts were 0.32 V off, where 0.25 was allowed and predicting no change gives 0.44. That supports a large change's direction, and not its size. The other quantities are unchecked. No measured shift was compared for Ba. No measured shift was compared for Bi.", "limits": "There is no silicon channel, gate metal or fixed charge, and the layer was put at the interface by hand. The potentials have no explicit long-range electrostatics. PET-MAD's energies favour large dipoles more than r²SCAN's do, so it probably exaggerates differences between layers. The slab's free faces can set its gap. The melt's height is fixed by an assumed volume for each oxide, which the added thickness mostly repeats.", "note": "This is one small glass. Its step scatters from glass to glass by 0.6 to 1.2 V, depending on the layer, so only the mean of many is a prediction. A state's shares are as the DFT code divides it among the atoms, and another division would give other shares.", "zero_of_the_shifts": "The blank only adds HfO₂ to HfO₂, which should shift nothing, yet its vacuum step lies 0.26 ± 0.05 V from that of the stack with no layer, for an unknown cause. So the zero of these shifts is unsure by about that much, and those from the blank were mostly more negative than the measured ones.", "threshold_shift_of_all_cells_V": {"mean": -1.156, "standard_error": 0.077, "cells": 127, "mean_from_the_stack_with_no_layer": -0.893}, "r2SCAN": {"vacuum_step_hafnia_less_silica_eV": 0.991, "slab_gap_eV": 3.167, "highest_filled_state_shares": {"Si": 0.0, "O": 0.76, "Hf": 0.02, "Bi": 0.19, "Ba": 0.03}, "lowest_empty_state_shares": {"Si": 0.24, "O": 0.7, "Hf": 0.0, "Bi": 0.01, "Ba": 0.05}, "threshold_shift_V": -2.409, "largest_force_left_eV_per_angstrom": 0.087, "dopants": {"Ba": {"effective_coordination_number": 5.8, "oxygen_bond_angstrom": 2.714, "share_of_its_oxygens_on_Si": 0.62, "share_of_its_oxygens_on_Hf": 0.38}, "Bi": {"effective_coordination_number": 3.59, "oxygen_bond_angstrom": 2.195, "share_of_its_oxygens_on_Si": 0.25, "share_of_its_oxygens_on_Hf": 0.58}}, "Si_O_Si_bridges": 44, "oxygens_on_one_Si": 8, "O_O_bonds": 0}, "structure_from_the_learned_potentials": {"cell_angstrom": [10.5, 10.5, 30.0], "elements": "Si O O Si Si Si Si O O Si Si O Si O O O O O O Si O O Si O O O O Si O Si O Si O O O O O O Si O O O Si O Si O Si Si O Si O Si Si O O Si O O O O O O O Si O Si O O O O O O O O O Hf Hf Hf O O O Hf O Hf O Hf O Hf Hf Hf O O O Hf O O Hf Hf O O Hf Hf O O O Hf O O Hf O O Hf O O O O O Hf Hf O O Hf O O Hf O O Hf Hf O O O O O O O O O O O Hf O O O O O O Bi Bi O O O O Ba Ba Ba Ba Bi Bi O O O", "tags": "000110000011010101110110011001011111011101001111100011011110010010101010121212222212222122112112112121211122111211212122112212222111211211211122111111111111111111", "positions_angstrom": [[0.76, 0.581, 6.086], [4.452, 4.374, 8.252], [8.65, 3.185, 6.975], [4.208, 3.395, 12.191], [9.756, 4.524, 10.817], [4.683, 7.5, 6.785], [5.706, 1.906, 6.178], [0.191, 9.733, 6.792], [2.17, 0.05, 5.433], [8.631, 1.666, 6.386], [6.346, 7.025, 10.756], [6.824, 6.375, 12.168], [9.533, 9.768, 7.935], [6.693, 4.581, 16.626], [4.379, 6.017, 6.172], [0.364, 3.614, 11.412], [1.183, 1.844, 7.011], [1.665, 0.272, 11.205], [7.236, 6.583, 9.426], [8.366, 0.574, 12.873], [5.341, 3.475, 5.913], [5.908, 0.019, 9.584], [7.435, 3.437, 12.695], [3.704, 10.429, 7.688], [3.813, 7.754, 8.141], [3.36, 2.002, 12.237], [9.876, 6.107, 11.13], [9.352, 4.511, 7.578], [2.787, 3.875, 6.275], [7.378, 7.312, 13.46], [4.206, 8.718, 5.795], [7.634, 5.058, 15.422], [10.213, 9.957, 9.425], [7.332, 4.248, 14.049], [8.242, 10.48, 14.35], [7.013, 0.409, 11.962], [7.197, 1.58, 5.635], [5.893, 3.144, 12.166], [3.176, 4.393, 9.372], [10.191, 3.692, 18.542], [8.646, 0.603, 7.628], [3.719, 1.305, 9.797], [1.56, 3.396, 7.222], [2.054, 3.38, 8.767], [3.47, 7.276, 9.69], [3.616, 4.358, 13.284], [10.334, 7.139, 12.302], [3.218, 0.71, 11.251], [2.897, 8.391, 10.576], [7.62, 7.162, 7.934], [9.89, 1.242, 5.392], [4.726, 0.668, 8.718], [5.936, 10.035, 11.163], [4.038, 3.907, 10.635], [8.622, 8.436, 7.931], [0.251, 9.963, 10.993], [6.558, 8.587, 10.925], [4.446, 10.24, 11.769], [8.198, 4.108, 11.393], [9.582, 4.357, 9.175], [0.354, 4.46, 6.943], [0.355, 8.469, 11.565], [4.675, 0.869, 5.458], [4.265, 4.461, 6.627], [9.652, 0.213, 11.947], [3.661, 10.243, 6.063], [2.581, 5.869, 9.493], [8.454, 5.859, 7.35], [0.915, 6.484, 13.337], [5.608, 1.663, 7.795], [8.407, 2.205, 13.06], [6.298, 7.531, 7.047], [5.596, 1.364, 16.725], [6.561, 1.578, 24.605], [4.761, 7.181, 18.666], [5.123, 1.577, 23.08], [5.835, 1.592, 18.636], [10.378, 5.072, 23.075], [6.235, 10.326, 22.793], [9.006, 5.071, 24.544], [3.709, 6.832, 22.6], [10.373, 1.576, 23.077], [10.374, 5.274, 20.92], [5.12, 8.578, 23.085], [3.707, 10.33, 22.597], [7.708, 10.325, 24.177], [8.967, 3.317, 22.592], [4.028, 6.845, 20.499], [7.711, 6.825, 24.178], [7.711, 3.322, 24.175], [0.136, 9.833, 15.725], [10.473, 6.944, 18.904], [3.75, 8.582, 24.557], [1.059, 5.105, 19.154], [5.041, 5.109, 20.991], [8.961, 6.827, 22.593], [3.652, 10.196, 20.493], [8.709, 10.174, 20.443], [1.309, 8.577, 24.605], [7.91, 5.5, 19.355], [2.458, 6.827, 24.182], [8.269, 4.177, 18.01], [6.244, 3.325, 22.784], [9.926, 1.34, 20.83], [9.871, 10.194, 18.748], [3.792, 3.555, 20.444], [0.994, 3.324, 22.784], [6.566, 5.073, 24.605], [0.529, 1.807, 19.208], [4.655, 10.254, 18.778], [7.43, 9.442, 16.964], [2.46, 3.324, 24.179], [0.693, 1.492, 17.248], [6.982, 0.125, 19.599], [0.987, 6.826, 22.791], [5.043, 8.649, 20.938], [0.985, 10.328, 22.791], [9.03, 6.726, 20.411], [2.456, 10.328, 24.181], [9.002, 8.577, 24.548], [1.931, 8.432, 17.655], [3.458, 7.275, 16.895], [3.751, 1.577, 24.554], [3.716, 3.323, 22.596], [6.141, 8.837, 18.592], [6.236, 6.828, 22.794], [1.314, 5.074, 24.605], [10.372, 8.577, 23.077], [5.127, 5.074, 23.081], [7.755, 8.261, 19.794], [2.649, 5.396, 20.325], [10.102, 8.613, 20.947], [8.957, 10.327, 22.591], [1.964, 3.105, 19.658], [4.592, 1.584, 20.826], [6.562, 8.576, 24.608], [1.879, 0.247, 19.65], [7.484, 6.588, 14.924], [1.309, 1.58, 24.606], [7.647, 2.424, 18.491], [0.957, 8.83, 19.29], [2.536, 8.139, 15.156], [3.755, 5.076, 24.55], [9.001, 1.572, 24.55], [9.109, 4.818, 16.08], [4.004, 6.054, 15.37], [8.977, 7.567, 13.142], [2.1, 0.194, 16.213], [9.11, 0.455, 16.562], [2.183, 5.692, 17.551], [4.864, 6.581, 10.348], [2.432, 1.817, 15.002], [5.06, 8.586, 16.696], [0.018, 7.282, 15.893], [0.929, 3.286, 13.755], [4.153, 3.606, 16.155], [6.613, 3.579, 9.462], [5.979, 9.972, 15.364], [3.251, 6.918, 13.604], [2.534, 8.353, 20.438], [6.332, 8.486, 13.645], [4.727, 3.264, 18.742]]}, "structure_after_r2SCAN": {"cell_angstrom": [10.5, 10.5, 30.0], "elements": "Si O O Si Si Si Si O O Si Si O Si O O O O O O Si O O Si O O O O Si O Si O Si O O O O O O Si O O O Si O Si O Si Si O Si O Si Si O O Si O O O O O O O Si O Si O O O O O O O O O Hf Hf Hf O O O Hf O Hf O Hf O Hf Hf Hf O O O Hf O O Hf Hf O O Hf Hf O O O Hf O O Hf O O Hf O O O O O Hf Hf O O Hf O O Hf O O Hf Hf O O O O O O O O O O O Hf O O O O O O Bi Bi O O O O Ba Ba Ba Ba Bi Bi O O O", "tags": "000110000011010101110110011001011111011101001111100011011110010010101010121212222212222122112112112121211122111211212122112212222111211211211122111111111111111111", "positions_angstrom": [[0.76, 0.581, 6.086], [4.452, 4.374, 8.252], [8.65, 3.185, 6.975], [4.202, 3.44, 12.191], [9.76, 4.582, 10.817], [4.683, 7.5, 6.785], [5.706, 1.906, 6.178], [0.191, 9.733, 6.792], [2.17, 0.05, 5.433], [8.631, 1.666, 6.386], [6.355, 7.023, 10.716], [6.821, 6.415, 12.137], [9.533, 9.768, 7.935], [6.742, 4.801, 16.542], [4.379, 6.017, 6.172], [0.363, 3.718, 11.488], [1.183, 1.844, 7.011], [1.722, 0.299, 11.141], [7.248, 6.556, 9.405], [8.397, 0.641, 12.779], [5.341, 3.475, 5.913], [5.9, -0.005, 9.548], [7.433, 3.512, 12.674], [3.704, 10.429, 7.688], [3.813, 7.754, 8.141], [3.438, 2.011, 12.243], [9.857, 6.182, 11.059], [9.352, 4.511, 7.578], [2.787, 3.875, 6.275], [7.353, 7.456, 13.356], [4.206, 8.718, 5.795], [7.678, 5.234, 15.324], [10.242, 9.996, 9.388], [7.339, 4.359, 14.001], [8.275, 10.497, 14.226], [7.069, 0.451, 11.831], [7.197, 1.58, 5.635], [5.895, 3.212, 12.148], [3.172, 4.393, 9.368], [10.234, 3.93, 18.346], [8.646, 0.603, 7.628], [3.748, 1.351, 9.783], [1.56, 3.396, 7.222], [2.054, 3.38, 8.767], [3.486, 7.251, 9.683], [3.622, 4.449, 13.237], [10.306, 7.23, 12.225], [3.263, 0.752, 11.243], [2.938, 8.352, 10.602], [7.62, 7.162, 7.934], [9.89, 1.242, 5.392], [4.726, 0.668, 8.718], [5.968, 10.02, 11.136], [4.029, 3.915, 10.625], [8.622, 8.436, 7.931], [0.287, 10.035, 10.949], [6.585, 8.586, 10.81], [4.472, 10.242, 11.727], [8.2, 4.171, 11.372], [9.582, 4.357, 9.175], [0.354, 4.46, 6.943], [0.382, 8.54, 11.497], [4.675, 0.869, 5.458], [4.265, 4.461, 6.627], [9.7, 0.329, 11.865], [3.661, 10.243, 6.063], [2.577, 5.87, 9.462], [8.454, 5.859, 7.35], [0.859, 6.593, 13.287], [5.608, 1.663, 7.795], [8.374, 2.262, 13.028], [6.298, 7.531, 7.047], [5.688, 1.585, 16.546], [6.606, 1.841, 24.392], [4.772, 7.404, 18.457], [5.168, 1.84, 22.866], [5.858, 1.821, 18.481], [10.423, 5.335, 22.862], [6.28, 10.589, 22.58], [9.051, 5.334, 24.33], [3.754, 7.095, 22.387], [10.418, 1.839, 22.863], [10.444, 5.549, 20.7], [5.165, 8.841, 22.872], [3.752, 10.593, 22.384], [7.753, 10.588, 23.964], [9.012, 3.58, 22.379], [4.063, 7.094, 20.303], [7.756, 7.087, 23.965], [7.756, 3.584, 23.962], [0.172, 10.072, 15.551], [10.503, 7.205, 18.687], [3.795, 8.845, 24.344], [1.084, 5.357, 18.944], [5.078, 5.366, 20.777], [9.006, 7.09, 22.38], [3.681, 10.458, 20.29], [8.742, 10.431, 20.254], [1.354, 8.84, 24.391], [7.948, 5.719, 19.227], [2.503, 7.09, 23.969], [8.297, 4.379, 17.907], [6.289, 3.588, 22.571], [9.962, 1.592, 20.612], [9.893, 10.445, 18.533], [3.83, 3.817, 20.237], [1.04, 3.587, 22.571], [6.612, 5.336, 24.392], [0.572, 2.064, 19.012], [4.671, 10.512, 18.573], [7.455, 9.678, 16.812], [2.505, 3.587, 23.966], [0.712, 1.75, 17.044], [6.993, 0.344, 19.439], [1.032, 7.089, 22.578], [5.094, 8.908, 20.697], [1.03, 10.59, 22.578], [9.073, 6.984, 20.217], [2.501, 10.591, 23.968], [9.047, 8.839, 24.335], [1.968, 8.689, 17.456], [3.486, 7.516, 16.711], [3.796, 1.84, 24.341], [3.761, 3.586, 22.383], [6.158, 9.07, 18.453], [6.281, 7.09, 22.581], [1.359, 5.337, 24.392], [10.417, 8.84, 22.864], [5.172, 5.337, 22.868], [7.808, 8.504, 19.583], [2.71, 5.656, 20.047], [10.144, 8.881, 20.733], [9.002, 10.59, 22.378], [1.99, 3.36, 19.483], [4.644, 1.839, 20.608], [6.607, 8.839, 24.394], [1.914, 0.502, 19.435], [7.503, 6.756, 14.818], [1.354, 1.843, 24.393], [7.691, 2.629, 18.382], [0.999, 9.085, 19.098], [2.564, 8.382, 14.951], [3.8, 5.338, 24.336], [9.046, 1.834, 24.337], [9.167, 4.984, 15.925], [4.087, 6.307, 15.194], [8.936, 7.728, 12.991], [2.121, 0.455, 16.042], [9.135, 0.666, 16.417], [2.162, 5.944, 17.28], [4.885, 6.553, 10.298], [2.444, 2.096, 14.858], [5.079, 8.848, 16.532], [0.025, 7.534, 15.797], [0.867, 3.705, 13.942], [4.235, 3.834, 15.958], [6.597, 3.57, 9.5], [6.004, 10.219, 15.236], [3.263, 7.134, 13.449], [2.57, 8.615, 20.236], [6.277, 8.615, 13.459], [4.753, 3.494, 18.529]]}, "run_times": ["melt and quench of 2 cells with the learned potential PET-MAD, 64 runs (162 atoms): 2,281 to 5,493 s each on 4 vCPUs (AMD EPYC, Intel Xeon).", "r²SCAN relaxation, 128 runs (162 atoms): 98 to 1,058 s each on 16 vCPUs (AMD EPYC, Intel Xeon).", "HSE06 single point, 4 runs (162 atoms): 398 to 1,083 s each on 16 vCPUs (AMD EPYC, Intel Xeon)."]}